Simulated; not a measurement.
{"formula": "IrCu5Al6", "space_group": "Immm", "property": "orbital make-up of the electronic states", "method": {"name": "r²SCAN, with Löwdin's projections of the states", "program": "our DFT code", "known_error": "In our tests on 61 crystals, our DFT code and VASP agreed within 0.05 eV on a centre and 1 point on a share nine times in ten, but another choice of orbitals often changes a share by 10 to 60% of itself, and typically moves a centre by 0.1 eV, or by 0.3 for an early metal's d and 0.7 for a metal's p."}, "notes": ["Our DFT code projects the states on free atoms' orbitals, made orthogonal by Löwdin's method, and our own script averages over energy, so counts and shares are approximate.", "A shell's centre is the mean energy of the middle 80% of its filled states, over all its element's atoms, and its marks are the means around their 10% and 90% points. Its count includes its share of the bonds, so a formally empty shell has one too.", "Energies are from the Fermi level, and states are counted down to −12 eV, or −17 for Al 3p. A shell may have gaps between its marks, so its centre is a mean and needn't be a level. Weight in a distant band can pull a mark far out, and the centre too.", "Densities of states are of both spins, and are converged to about 5%, except beside narrow peaks and in dips. Those at the Fermi level are averaged over about 0.1 eV, so beside a steep edge they take in its tail.", "The rest of the states lies in shells that aren't named, such as most elements' outer s, or in no orbital, as between the atoms. Most metals' empty p shells aren't projected on, so their neighbours' counts and shares take in part of that weight.", "These states are calculated without spin–orbit coupling, which would split Ir 5d."], "structure": {"cell": {"a": 4.18, "b": 5.964, "c": 12.511}, "sites": [["Ir", "2a", 0, 0, 0], ["Cu", "2d", 0.5, 0, 0.5], ["Cu", "4i", 0, 0, 0.3327], ["Cu", "4j", 0.5, 0, 0.1672], ["Al", "4h", 0, 0.2465, 0.5], ["Al", "8l", 0, 0.2528, 0.1673]], "relaxed_in": "r²SCAN", "starting_structure": "a calculated one from the Alexandria database"}, "values": {"filled_shells": {"Ir 5d": {"electrons_per_atom": 8.3, "centre_eV": -3.83, "lower_mark_eV": -6.3, "upper_mark_eV": -1.5}, "Cu 3d": {"electrons_per_atom": 9.7, "centre_eV": -4.41, "lower_mark_eV": -5.6, "upper_mark_eV": -3.3}, "Al 3p": {"electrons_per_atom": 2.5, "centre_eV": -4.88, "lower_mark_eV": -9.0, "upper_mark_eV": -1.1}}, "states_at_the_fermi_level_per_eV_per_atom": 0.18, "mean_states_per_eV_per_atom_in_ranges_from_the_fermi_level": {"−1.5 to 0 eV": 0.25, "−0.3 to 0 eV": 0.2, "0 to 0.3 eV": 0.19, "0 to 1.5 eV": 0.27}, "shares_at_the_fermi_level_percent": {"Al 3p": 46, "Cu 3d": 11, "Ir 5d": 10, "the rest": 32}, "states_at_the_fermi_level_per_eV_per_atom_of_its_element": {"Ir 5d": 0.21, "Cu 3d": 0.05, "Al 3p": 0.17}}, "ground_state": {"method": "r²SCAN", "program": "our DFT code", "energy_above_hull_meV_per_atom": 40, "magnetic_order": "none"}, "notes_on_the_results": {"notes": ["Within 1.5 eV of the Fermi level the density of states, per eV and atom and averaged over about 0.1 eV, is highest (0.42) at +1.30 eV. Within 1.5 eV of the Fermi level it is lowest (0.18) at the Fermi level.", "The remaining notes are on the crystal's structure and ground state.", "The crystal's relaxation began in space group C2/m with 12 atoms in the primitive cell, and ended within 0.03 Å of the higher symmetry of space group Immm."]}, "run_times": {"this_property": ["Our DFT code, r²SCAN single point with density of states (12 atoms, 441 k-points, 2,448-point k-mesh for the density of states): 46 s on 16 vCPUs (AMD EPYC)."]}}